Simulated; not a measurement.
{"series": "Capture at the levels of Ti_Al in zinc-blende AlAs", "what_changes": "the charge", "about": "These values are gathered from the members' own records, and the series may have further members that aren't given here. A pair of members is compared in the methods that have both. The methods disagree on it if two put it in opposite orders, each by more than any stated margin, and it's otherwise too close to tell if one is within that margin. Signs are counted likewise. A percentage is null where the mean size is within the margin. Agreement between methods doesn't show that they're right.", "quantities": [{"quantity": "the level above the valence band, in eV", "methods_and_checks": ["DFT, in supercells of 120 to 224 sites, with the screened hybrid HSE06, r²SCAN with 1/ε∞ of exact exchange (DD-r²SCAN), the middle-range hybrid HISS and plain r²SCAN. Each has its own band edges and its own curves, along the line between the two charges' minima. A small v is a vacancy. HSE06's levels passed their lab check, missing 55 measured ones, mostly in Si, Ge and GaN, by 0.13 eV on average (10% of the gap), while HISS's and r²SCAN's failed it. HSE06's differences within a host missed by 0.14 eV, nearly their own mean size, its only three in oxides were about 0.4 eV too shallow, and no gate oxide or silicon nitride was checked."], "members": [{"member": "(+1/0)", "HSE06": 0.65, "DD-r²SCAN": 0.82, "HISS": 0.47, "r²SCAN": 0.75}, {"member": "(0/-1)", "HSE06": 1.68, "DD-r²SCAN": 1.76, "HISS": 1.72}]}, {"quantity": "the mean of the two charges' relaxation energies, in eV", "methods_and_checks": ["DFT, in supercells of 120 to 224 sites, with the screened hybrid HSE06, r²SCAN with 1/ε∞ of exact exchange (DD-r²SCAN), the middle-range hybrid HISS and plain r²SCAN. Each has its own band edges and its own curves, along the line between the two charges' minima. A small v is a vacancy. These missed their lab check: 20 in HSE06, mostly in GaN, were too large by 0.17 eV on average (53% of their mean), as an offset and not a factor, though changes within a host were good to 28%."], "members": [{"member": "(+1/0)", "HSE06": 0.18, "DD-r²SCAN": 0.18, "HISS": 0.22}, {"member": "(0/-1)", "HSE06": 0.13, "DD-r²SCAN": 0.14, "HISS": 0.17, "r²SCAN": 0.11}]}, {"quantity": "the classical barrier to capturing an electron, in eV, where the level is in the gap and the curves give one under 2.5", "methods_and_checks": ["DFT, in supercells of 120 to 224 sites, with the screened hybrid HSE06, r²SCAN with 1/ε∞ of exact exchange (DD-r²SCAN), the middle-range hybrid HISS and plain r²SCAN. Each has its own band edges and its own curves, along the line between the two charges' minima. A small v is a vacancy. These missed their lab check: half of 16 in HSE06 were 0.12 to 2.3 eV where the measured activation energy is under 0.09, so a high one doesn't show that the real capture is slow."], "members": [{"member": "(+1/0)"}, {"member": "(0/-1)", "r²SCAN": 0.06}]}]}